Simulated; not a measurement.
{"formula": "YNiIn", "space_group": "Pnma", "property": "relaxed structure and formation energy", "method": {"name": "r²SCAN", "program": "dft", "known_error": "On alloys and other crystals with few anions or none in our tests, it missed measured formation enthalpies by 0.05 eV per atom and volumes by 1.5% on average. Its competing phases and elements may have used any of our builds. Put on one zero, their energies agreed within 0.13 meV per atom in nine of ten, but about one magnetic run in fifty ended in another state."}, "notes": ["A learned potential took the relaxation's first steps, and DFT finished it. No distortion of lower symmetry was looked for, except any that an order of spins or orbitals brings, so the crystal may be unstable against one.", "The hull is built from a list of measured and predicted phases of these elements, in the same method. Most of those were relaxed by a learned potential and then loosely by DFT, which in a few left the potential's cell as it was.", "In our tests the cohesive energies of 22 transition metals missed by 0.4 eV per atom on average, and a compound carries its elements' errors in proportion.", "The states at the Fermi level are averaged over about 0.1 eV.", "The formation energy is relative to hcp Y (ferromagnetic in r²SCAN, unlike the real metal; the moments lower that metal by about 40 meV per Y atom), ferromagnetic fcc Ni and tetragonal In."], "values": {"formation_energy_eV_per_atom": -0.53, "energy_above_hull_meV_per_atom": 19, "cohesive_energy_eV_per_atom": 4.25, "band_gap_eV": 0.0, "states_at_fermi_level_per_eV_per_atom": 0.58, "unenhanced_sommerfeld_coefficient_mJ_per_K2_per_mol_of_atoms": 1.36, "density_g_per_cm3": 7.22, "volume_Å3_per_atom": 20.11, "magnetic_order": "none", "dimensions_of_bonding": 3, "is_polar": false, "nearest_neighbours_Å": {"Ni–In": 2.65, "Y–Ni": 2.86}, "neighbours": {"Y": "5 Ni (1 at 2.86, 2 at 3.01 and 2 at 3.08 Å), 6 In (1 at 3.17, 2 at 3.24 and 3 at 3.25 Å) and 4 Y at 3.63 Å", "Ni": "4 In (1 at 2.65, 2 at 2.70 and 1 at 2.73 Å) and 5 Y (1 at 2.86, 2 at 3.01 and 2 at 3.08 Å)", "In": "4 Ni (1 at 2.65, 2 at 2.70 and 1 at 2.73 Å), 6 Y (1 at 3.17, 2 at 3.24 and 3 at 3.25 Å) and 2 In at 3.20 Å [distorted cuboctahedron]"}, "lowest_mixture_of_other_formulas": [{"formula": "Y3Ni2In4", "space_group": "P-6", "share_of_atoms": 0.5, "formation_energy_eV_per_atom": -0.593, "structure_is_by_analogy": true}, {"formula": "Y2Ni2In", "space_group": "Cmmm", "share_of_atoms": 0.278, "formation_energy_eV_per_atom": -0.537, "structure_is_from": "the Materials Project"}, {"formula": "YNi2In", "space_group": "Pmma", "share_of_atoms": 0.222, "formation_energy_eV_per_atom": -0.466, "structure_is_by_analogy": true}], "energy_above_that_mixture_meV_per_atom": 19}, "structure": {"cell": {"a": 6.897, "b": 4.386, "c": 7.978}, "sites": [["Y", "4c", 0.0304, 0.25, 0.1797], ["Ni", "4c", 0.2606, 0.25, 0.8821], ["In", "4c", 0.1517, 0.25, 0.5634]], "relaxed_in": "r²SCAN", "before_relaxation": {"source": "a calculated one from the Alexandria database", "space_group": "Pnma", "cell": {"a": 6.835, "b": 4.386, "c": 7.987}, "sites": [["Y", "4c", 0.0301, 0.25, 0.18], ["Ni", "4c", 0.2568, 0.25, 0.883], ["In", "4c", 0.1523, 0.25, 0.5634]]}}, "notes_on_the_results": {"notes": ["Another structure of this formula, one from the Materials Project in space group P-62m, lies 16 meV per atom below the crystal. That structure has a formation energy of −0.546 eV per atom and 20.0 Å³ per atom, and is listed with 9 atoms in its primitive cell. On its own mesh of k-points, that structure's gap is zero in r²SCAN. The Materials Project or the COD lists a sample in that space group.", "The relaxed crystal is itself among the listed phases, one built by analogy with a form of YNiGa.", "No lower state came from starting with parallel or opposed spins."]}, "run_times": {"relaxation_and_ground_state": ["The learned potential PET-OMat, first guess at the structure, which DFT may not use (12 atoms): 9 s on 4 vCPUs (AMD EPYC).", "r²SCAN single point, 8 runs (12 atoms): from 9 s (144 k-points, light settings) to 52 s (144 k-points, spin-polarised, light settings) on 4 vCPUs, summing to 3.5 min.", "r²SCAN single point, 3 runs (spin-polarised, light settings): from 16 s (12 atoms, 144 k-points) to 26 s (24 atoms, 72 k-points) on 16 vCPUs, summing to 58 s.", "r²SCAN relaxation (12 atoms, 168 k-points, 5 steps): 15 s on 16 vCPUs (Intel Xeon).", "r²SCAN single point with band energies (12 atoms, 200 k-points, bands at 176 k-points): 19 s on 16 vCPUs (Intel Xeon).", "Together these used 39 vCPU-minutes."]}}